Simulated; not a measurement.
{"formula": "GaAl2Sb3", "space_group": "Cc", "property": "electric field gradients and quadrupole couplings", "method": {"name": "r²SCAN+rVV10", "program": "dft", "known_error": "In our tests on 74 crystals, 83 quadrupole couplings of various elements lay typically 10% from the measured ones, and within 25% four times in five, though small ones can be far off."}, "notes": ["The gradients are for atoms at rest. Vzz is the tensor's principal value of largest size. A coupling is the size of eQVzz/h, for the isotope's tabulated quadrupole moment Q (Stone, IAEA, INDC(NDS)-0833, 2021). A site's number counts its element's sites in the structure's order.", "Spin–orbit coupling is left out, which can move the gradients at and beside Sb. In our tests it moved some heavy elements' by next to nothing, and Bi's in Bi₂Se₃ by over half.", "The remaining notes are on the crystal's structure and ground state.", "The gap in r²SCAN+rVV10 is typically 20 to 30% too narrow, by our tests.", "With spin–orbit coupling a gap in r²SCAN+rVV10 is usually too narrow, so it needn't be nearer the real one than the gap without."], "caution": "Some of these results are doubtful; see the notes after them.", "values": {"sites": {"Ga": {"Vzz_1e21_V_per_m2": -0.17, "asymmetry": 0.64, "isotope": "69Ga", "quadrupole_coupling_size_MHz": 0.703, "highest_NQR_line_MHz": 0.374}, "Al1": {"Vzz_1e21_V_per_m2": 0.036, "asymmetry": 0.41, "isotope": "27Al", "quadrupole_coupling_size_MHz": 0.126, "highest_NQR_line_MHz": 0.037}, "Al2": {"Vzz_1e21_V_per_m2": 0.027, "asymmetry": 0.12, "isotope": "27Al", "quadrupole_coupling_size_MHz": 0.097, "highest_NQR_line_MHz": 0.029}, "Sb1": {"Vzz_1e21_V_per_m2": -5.93, "asymmetry": 0.96, "Vzz_axis": "at 89° to its shortest bond (to Ga)", "isotope": "121Sb", "quadrupole_coupling_size_MHz": 77.8, "highest_NQR_line_MHz": 20.7}, "Sb2": {"Vzz_1e21_V_per_m2": 5.86, "asymmetry": 0.05, "Vzz_axis": "towards a neighbouring Ga", "isotope": "121Sb", "quadrupole_coupling_size_MHz": 76.9, "highest_NQR_line_MHz": 23.1}, "Sb3": {"Vzz_1e21_V_per_m2": 5.83, "asymmetry": 0.04, "Vzz_axis": "towards a neighbouring Ga", "isotope": "121Sb", "quadrupole_coupling_size_MHz": 76.6, "highest_NQR_line_MHz": 23.0}}}, "structure": {"cell": {"a": 7.518, "b": 13.024, "c": 7.519, "beta": 109.38}, "sites": [["Ga", "4a", 0, 0.0828, 0], ["Al", "4a", -0.0003, 0.2496, 0.5], ["Al", "4a", 0.0005, 0.4165, 1.0003], ["Sb", "4a", 0.1244, 0.0826, 0.3736], ["Sb", "4a", 0.1244, 0.2489, 0.8752], ["Sb", "4a", 0.1266, 0.4166, 0.3756]], "relaxed_in": "r²SCAN+rVV10", "starting_structure": "a calculated one from the Alexandria database"}, "ground_state": {"method": "r²SCAN+rVV10", "program": "dft", "energy_above_hull_meV_per_atom": 3, "magnetic_order": "none"}, "notes_on_the_results": {"notes": ["By Löwdin's projections, Sb1's p orbital along the axis of Vzz holds 1.20 electrons, and the two across it 1.15 each on average; Sb2's p orbital along the axis of Vzz holds 1.15 electrons, and the two across it 1.21 each on average; Sb3's p orbital along the axis of Vzz holds 1.15 electrons, and the two across it 1.21 each on average. These counts move charge from anions to cations, so they compare only between sites with like neighbours, and to about 0.03 electron. In our tests an imbalance of under 0.2 electron followed the gradient poorly.", "Where the asymmetry is near 1, Vzz's sign and axis say little."]}, "run_times": {"this_property": ["r²SCAN+rVV10 single point with electric field gradients (12 atoms, 5×5×5 k-mesh): 11 s on 16 vCPUs (AMD EPYC).", "r²SCAN+rVV10 single point (12 atoms, 5×5×5 k-mesh): 15 s on 16 vCPUs (AMD EPYC).", "Together these used 6.9 vCPU-minutes."]}}